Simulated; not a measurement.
{"formula": "C4H5AgN2", "space_group": "P2_1/c", "property": "doping limits", "method": {"name": "r²SCAN+rVV10 supercells of the charged native defects, at one k-point, corrected for their size, and set against HSE06's band edges", "program": "VASP 6.6.1, with our DFT code for the band edges and the permittivity, and pydefect 0.10.1 for the correction", "known_error": "Where two crystals' limits differed by 0.75 eV or more, the one with the lower value had reached the higher measured carrier density in 26 of 26 p-type pairs, mostly against three oxides, and 36 of 47 n-type ones, and in wide gaps the limits can be too hopeful by 0.7 eV or more."}, "notes": ["A limit is the Fermi level at which the first of these native defects costs nothing, and says nothing of whether a dopant dissolves or is shallow.", "The remaining notes are on the crystal's structure and ground state.", "The gap in r²SCAN+rVV10 is typically 20 to 30% too narrow, by our tests."], "caution": "Some of these results are doubtful; see the notes after them.", "values": {"host_band_gap_eV": 4.58, "p_type_limit_above_valence_band_eV": null, "n_type_limit_below_conduction_band_eV": 1.61, "growth_for_these_limits": "the only one that competing phases leave"}, "structure": {"cell": {"a": 7.372, "b": 5.81, "c": 12.807, "beta": 121.6}, "sites": [["Ag", "2a", 0, 0, 0], ["Ag", "2b", 0.5, 0, 0], ["C", "4e", 0.1565, 0.0655, 0.2717], ["C", "4e", 0.2646, 0.5464, 0.8818], ["C", "4e", 0.2666, 0.7368, 0.2443], ["C", "4e", 0.308, 0.5442, 0.1842], ["N", "4e", 0.1581, 0.5724, 0.685], ["N", "4e", 0.3353, 0.746, 0.3643], ["H", "4e", 0.0805, 0.2317, 0.2492], ["H", "4e", 0.1595, 0.4795, 0.1054], ["H", "4e", 0.2975, 0.4918, 0.9704], ["H", "4e", 0.3848, 0.0973, 0.7482], ["H", "4e", 0.4125, 0.598, 0.1517]], "relaxed_in": "r²SCAN+rVV10", "starting_structure": "a measured one from the Crystallography Open Database"}, "ground_state": {"method": "r²SCAN+rVV10", "program": "our DFT code", "energy_above_hull_meV_per_atom": 194, "magnetic_order": "none"}, "notes_on_the_results": {"notes": ["The limits are from vacancies of Ag, C, N and H; the vacancy of a whole C₄N₂H₅ group; interstitial Ag, C, N and H; the antisites Ag on C, Ag on N, Ag on H, C on Ag, C on N, C on H, N on Ag, N on C, N on H, H on Ag, H on C and H on N. Of the sites of C and H, only three each were calculated. Net charges are in brackets, with any spin. The elements' usual charges are no guide here, so each is taken with its electrons paired at growing charges of both signs, up to one that is too great for it, and beyond 4 only as far as its ions' full charges lead. Unpaired electrons are tried where one of those states has a level for them. A listed state needn't be the defect's stable one anywhere in the gap, and at a high charge may include carriers that the host traps beside it. A defect that rebuilds its bonds in a way that wasn't calculated may cost less, which would make a limit too hopeful. No group was calculated as an interstitial. The supercell has 96 atoms, and its images lie 9.4 Å apart. There, at one mean-value k-point, away from Γ, VASP relaxed 395 defect structures with PBEsol, and then, with r²SCAN+rVV10, each defect's best at each charge that it held. A relaxation stops, often at its first step in the second functional, once it is predicted to gain under 4 meV more in the first or 8 meV in the second, and that gain is counted. One that runs out of steps may have up to 50 meV left. The size correction (after Kumagai and Oba) uses a static permittivity taken as 3.3 to 3.9 by axis. In our DFT code's perturbation theory with r²SCAN a polar vibration is too near zero in frequency to fix the permittivity, and that vibration is taken as real and very soft.", "Aligned by the mean electrostatic potential, HSE06's valence-band top lies 0.44 eV below r²SCAN+rVV10's, and its conduction-band bottom 0.42 eV above r²SCAN+rVV10's, whose gap is 3.71 eV with the supercell's settings. The chemical potentials are bounded by the crystal's competing phases, calculated in our DFT code with r²SCAN+rVV10 at 0 K, and by H₂ and N₂ at 1000 K and 1 bar, with free energies from CODATA and the NIST-JANAF tables. Any lower form of its own formula is ignored. These energies put the crystal 194 meV per atom above its competing phases of other formulas, so it is taken as level with them, which narrows the chemical potentials' range or fixes them. No growth is in equilibrium with so unstable a crystal. Its own atoms' chemical potentials are on average 0.19 eV higher than those that are used, and one element's may be many times that, which could shift a limit either way.", "p-type limit: not settled, since the whole cell rearranged around the C₄N₂H₅ vacancy (+), which might pin first. The structures that did settle put it at 0.73 eV or more, counted from the valence-band top into the gap. With the Fermi level at that value, N on C (+) costs nothing. This is with chemical potentials, counted from the elements at 0 K, of 0.00 eV for Ag, 0.00 eV for C, −0.13 eV for N and −0.44 eV for H, in equilibrium with elemental Ag, elemental C, solid NH₃ from the Materials Project and solid C₃H₆N₆. By these energies the crystal can't form from H₂ and N₂ at 1000 K and 1 bar (−0.71 eV for H and −1.03 eV for N).", "In that growth, with the Fermi level at the valence-band top, the formation energies, in the order in which the donors would pin it, are −0.73 eV for N on C (+), 0.21 eV for interstitial H (+), 0.51 eV for interstitial Ag (+), 0.66 eV for the H vacancy (+), 1.75 eV for Ag on H (2+), 1.10 eV for Ag on H (+, spin 1/2), 1.20 eV for H on C (+), 1.48 eV for interstitial N (+), 3.65 eV for interstitial C (2+), 3.94 eV for N on H (2+), 2.12 eV for interstitial C (+, spin 1/2), 2.23 eV for N on H (+, spin 1/2), 5.03 eV for Ag on N (2+), 3.44 eV for C on N (+), 3.87 eV for C on H (+), 4.07 eV for Ag on C (+), 4.56 eV for Ag on N (+, spin 1/2) and 5.07 eV for C on Ag (+). Where a defect costs more at a greater charge, by these energies it never takes that charge with the Fermi level in the gap. For the C vacancy (2+), the N vacancy (+), a lower form of interstitial H (+), a lower form of Ag on C (+), Ag on C (3+), C on Ag (2+), a lower form of C on H (+), C on H (3+), N on Ag (2+), a lower form of N on H (2+), a lower form of H on C (+) and H on N (2+) there is only a rough estimate from PBEsol, by which each would pin the Fermi level later. N on C (+) has 1 H at 1.03 Å, where C had 1 H at 1.08 Å.", "n-type limit: 1.61 eV, counted from the conduction-band bottom into the gap. With the Fermi level there, the Ag vacancy (−) costs nothing. This is in the same growth.", "In that growth, with the Fermi level at the conduction-band bottom, the formation energies, in the order in which the acceptors would pin it, are −1.61 eV for the Ag vacancy (−), −0.53 eV for N on C (−), −0.23 eV for C on N (−), −0.20 eV for interstitial H (−), −0.14 eV for the H vacancy (−), 0.04 eV for the C₄N₂H₅ vacancy (−, spin 1), 0.49 eV for N on H (2−), 0.73 eV for N on Ag (2−), 0.41 eV for N on H (−, spin 1/2), 1.22 eV for Ag on H (2−), 1.39 eV for interstitial C (2−), 0.78 eV for interstitial N (−), 2.07 eV for H on N (2−), 2.44 eV for Ag on C (2−, spin 1/2), 3.68 eV for Ag on C (3−), 2.50 eV for C on H (2−, spin 1/2), 1.43 eV for Ag on H (−, spin 1/2), 4.99 eV for interstitial N (3−), 1.78 eV for H on N (−, spin 1/2), 2.21 eV for Ag on C (−), 2.73 eV for C on Ag (−, spin 1), 2.79 eV for the N vacancy (−), 2.85 eV for H on C (−) and 3.08 eV for C on H (−). Where a defect costs more at a greater charge, by these energies it never takes that charge with the Fermi level in the gap. For the C vacancy (2−), the C vacancy (4−), a lower form of the N vacancy (−), the N vacancy (3−), the C₄N₂H₅ vacancy (3−), the C₄N₂H₅ vacancy (2−), interstitial Ag (−), interstitial C (−), interstitial N (2−), a lower form of Ag on C (−), a lower form of Ag on C (3−), Ag on N (2−), Ag on N (4−), Ag on H (4−), C on Ag (3−), C on Ag (2−), C on H (3−), N on Ag (−), N on C (3−), N on C (5−), H on Ag (2−), a lower form of H on C (−), H on C (3−), H on C (2−) and H on N (4−) there is only a rough estimate from PBEsol, by which each would pin the Fermi level later. Around the Ag vacancy (−), its 2 nearest N (at first 2.08 Å away) move about 0.05 Å outwards.", "HSE06 often falls short in a gap this wide. DD-RSH-CAM, a hybrid whose exact exchange follows the crystal's screening in r²SCAN, puts the band edges 5.8 eV apart, by our DFT code and without spin–orbit coupling. With its edges in place of HSE06's, the same defects would give an n-type limit of 2.26 eV. In our tests on four oxides and nitrides, published n-type limits lay within about 0.2 eV of DD-RSH-CAM's, and three p-type ones between the two hybrids'.", "The Ag vacancy (+), the C vacancy (4+), the C vacancy (3+), the N vacancy (3+), the N vacancy (2+), the H vacancy (3+), the H vacancy (2+), the C₄N₂H₅ vacancy (3+), interstitial Ag (3+), interstitial Ag (2+), interstitial C (4+), interstitial C (3+), interstitial N (3+), interstitial N (2+), interstitial H (3+), interstitial H (2+), Ag on N (4+), Ag on N (3+), Ag on H (4+), Ag on H (3+), C on Ag (3+), C on N (3+), C on N (2+), N on Ag (4+), N on C (3+), N on C (2+), N on H (4+), N on H (3+), H on Ag (2+), H on Ag (+), H on C (3+), H on C (2+), H on N (4+) and H on N (3+) are left out, since each doesn't hold that charge here, and takes electrons from the valence band or from distant atoms. The Ag vacancy (3−), the Ag vacancy (2−), the N vacancy (2−), the H vacancy (3−), the H vacancy (2−), the C₄N₂H₅ vacancy (5−), interstitial Ag (3−), interstitial C (4−), interstitial H (3−), interstitial H (2−), C on N (3−), C on N (2−), N on Ag (4−), N on Ag (3−), N on C (7−), N on H (4−) and H on Ag (4−) are left out, since each doesn't hold that charge here, and gives electrons to the conduction band or to distant atoms. Whether a defect holds a charge was tested only in PBEsol or r²SCAN, so a state that is left out might be held with the Fermi level between r²SCAN's band edge and HSE06's. A hole or an electron in a wide orbital that is made of a band's own states is taken to move with that band's edge from r²SCAN to HSE06. The formation energies above include that change, which is 0.89 eV for interstitial C (2+), 0.89 eV for C on N (+) and 0.89 eV for N on H (2+).", "The remaining notes are on the crystal's structure and ground state.", "Its volume ends 7% smaller than in the measured structure from which it began. The calculation leaves out thermal and zero-point expansion."]}, "run_times": {"this_property": ["Our DFT code, r²SCAN single point (48 atoms, 18 k-points): 17 s on 4 vCPUs (AMD EPYC).", "Our DFT code, r²SCAN single point (48 atoms, 90 k-points): 19 s on 16 vCPUs (AMD EPYC).", "Our DFT code, r²SCAN single point with band energies, 2 runs (48 atoms, 18 k-points): 11 s (bands at 26 k-points) and 19 s (bands at 73 k-points) on 16 vCPUs (AMD EPYC).", "Our DFT code, HSE06 single point with band energies (48 atoms, 18 k-points, bands at 3 k-points): 2.9 min on 16 vCPUs (AMD EPYC).", "Our DFT code, r²SCAN single point with band energies (48 atoms, 48 k-points, bands at 4 k-points): 10 s on 16 vCPUs (AMD EPYC).", "Our DFT code, r²SCAN DFPT Γ-point phonons, permittivity and Born charges with their ground state (48 atoms, 18 k-points, further k-points of its own for the field's response): 92 s on 16 vCPUs (AMD EPYC).", "pydefect, finite-size charge corrections, 446 runs: 2 to 5 s each on 4 vCPUs, summing to 21 min.", "Our DFT code, r²SCAN DFPT permittivity and Born charges with their ground state (48 atoms, 18 k-points, further k-points of its own for the field's response): 31 s on 16 vCPUs (AMD EPYC).", "Our DFT code, RPA@r²SCAN dielectric matrix at one q-point with its ground state (48 atoms, 2 k-points, 1,949 empty bands, 150 eV screening cutoff): 1.8 min on 16 vCPUs (AMD EPYC).", "Our DFT code, DD-RSH-CAM single point (48 atoms, 18 k-points): 3.8 min on 16 vCPUs (AMD EPYC).", "Our DFT code, DD-RSH-CAM's screened stand-in single point with band energies (48 atoms, 18 k-points, bands at 3 k-points): 3.7 min on 16 vCPUs (AMD EPYC).", "Its runs, timed or not, include those on the perfect crystal, and any on an element, but not those behind its hull of competing phases."]}}